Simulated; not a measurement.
{"material": "amorphous SiO₂/largely crystalline HfO₂ with an oxide layer of 50% La and 50% Li", "family": "dipole layers between amorphous silica and largely crystalline hafnia", "design": {"dopant": "La", "codopant": "Li", "share": 50}, "added_cations_1e14_per_cm2": {"La": 3.63, "Li": 3.63}, "method": "Learned potentials made this structure. NEP89 quenched the two films, and PET-MAD relaxed them, and then, with every mass set to 25 u, melted the middle of the stack at 5000 K, held it at 3200 K for 4.5 ps, cooled it to 1400 K in 9 ps and then to 100 K, and relaxed it. r²SCAN at 500 eV (PAW, Γ point, dipole correction) then relaxed it for up to 12 steps, towards 0.12 eV/Å. Atoms tagged 0 stayed where the potentials put them, and those tagged 2 moved as one body. The undoped stacks' and crystalline oxides' values were calculated beforehand in the DFT code, with the same PAW files. A threshold shift is the vacuum step of a blank, which is the same stack with a layer of HfO₂, less this stack's.", "check_against_measurements": "This method missed its check: for six elements, differences between mean shifts were 0.32 V off, where 0.25 was allowed and predicting no change gives 0.44. That supports a large change's direction, and not its size. The other quantities are unchecked. No measured shift was compared for Li.", "limits": "There is no silicon channel, gate metal or fixed charge, and the layer was put at the interface by hand. The potentials have no explicit long-range electrostatics. PET-MAD's energies favour large dipoles more than r²SCAN's do, so it probably exaggerates differences between layers. The slab's free faces can set its gap. The melt's height is fixed by an assumed volume for each oxide, which the added thickness mostly repeats.", "note": "This is one small glass. Its step scatters from glass to glass by 0.6 to 1.2 V, depending on the layer, so only the mean of many is a prediction. A state's shares are as the DFT code divides it among the atoms, and another division would give other shares.", "zero_of_the_shifts": "The blank only adds HfO₂ to HfO₂, which should shift nothing, yet its vacuum step lies 0.26 ± 0.05 V from that of the stack with no layer, for an unknown cause. So the zero of these shifts is unsure by about that much, and those from the blank were mostly more negative than the measured ones.", "threshold_shift_of_all_cells_V": {"mean": -0.989, "standard_error": 0.079, "cells": 128, "mean_from_the_stack_with_no_layer": -0.724}, "r2SCAN": {"vacuum_step_hafnia_less_silica_eV": 2.044, "slab_gap_eV": 3.078, "highest_filled_state_shares": {"Si": 0.0, "O": 0.96, "Hf": 0.04, "Li": 0.0, "La": 0.0}, "lowest_empty_state_shares": {"Si": 0.29, "O": 0.68, "Hf": 0.01, "Li": 0.02, "La": 0.0}, "threshold_shift_V": -2.441, "largest_force_left_eV_per_angstrom": 0.088, "dopants": {"La": {"effective_coordination_number": 5.64, "oxygen_bond_angstrom": 2.45, "share_of_its_oxygens_on_Si": 0.22, "share_of_its_oxygens_on_Hf": 0.89}, "Li": {"effective_coordination_number": 2.97, "oxygen_bond_angstrom": 1.884, "share_of_its_oxygens_on_Si": 0.33, "share_of_its_oxygens_on_Hf": 0.75}}, "Si_O_Si_bridges": 42, "oxygens_on_one_Si": 12, "O_O_bonds": 0}, "structure_from_the_learned_potentials": {"cell_angstrom": [10.5, 10.5, 29.0], "elements": "Si O O Si Si Si Si O O Si Si O Si O O O O O O Si O O Si O O O O Si O Si O Si O O O O O O Si O O O Si O Si O Si Si O Si O Si Si O O Si O O O O O O O Si O Si O O O O O O O O O O Hf O O O O O O Hf Hf O Hf Hf Hf Hf O Hf O O Hf Hf Hf O O O O O O Hf Hf O O O O O O O Hf O O Hf O O O O O Hf O Hf O O O O O O O Hf O Hf O Hf Hf O O O Hf O Hf Hf Li O La Li O O O La O O La La Li O Li O", "tags": "1110011111001010100011011001101010001010101110000111001010011011011101011112112112111111121112112111212211211121221112212111221212211211211122111111111111111111", "positions_angstrom": [[9.504, 1.818, 12.798], [6.914, 5.281, 11.56], [2.942, 8.373, 11.57], [3.596, 3.694, 6.411], [5.059, 10.08, 8.23], [7.338, 5.222, 13.136], [3.929, 7.362, 12.397], [4.488, 0.558, 17.323], [1.806, 10.368, 10.232], [3.179, 9.788, 10.827], [6.963, 6.134, 7.998], [6.933, 4.547, 8.288], [0.295, 0.019, 10.815], [4.485, 0.013, 5.02], [8.941, 5.142, 13.278], [4.47, 0.942, 7.534], [9.249, 8.391, 14.045], [0.477, 1.61, 7.678], [4.698, 9.013, 7.083], [1.615, 8.083, 6.869], [6.05, 1.054, 11.752], [10.314, 5.912, 9.129], [4.222, 6.594, 6.363], [10.456, 2.522, 13.876], [8.276, 2.738, 12.3], [10.227, 4.294, 7.02], [6.672, 10.283, 8.397], [5.683, 7.451, 14.634], [4.632, 2.465, 13.178], [5.058, 1.201, 6.017], [9.092, 3.818, 9.816], [3.952, 9.093, 5.619], [9.889, 10.4, 9.471], [4.401, 7.62, 5.083], [2.312, 8.982, 5.66], [0.42, 6.954, 6.797], [8.013, 8.772, 11.552], [8.428, 6.353, 7.295], [4.718, 3.613, 9.476], [5.656, 6.439, 7.106], [3.52, 5.904, 12.846], [4.059, 3.789, 7.958], [4.539, 1.698, 11.744], [4.986, 6.297, 15.531], [7.634, 3.404, 9.203], [4.502, 2.638, 5.566], [7.608, 0.792, 7.498], [0.862, 3.185, 7.495], [8.03, 2.126, 8.369], [9.314, 8.475, 12.398], [10.429, 1.42, 11.515], [0.117, 4.461, 9.862], [9.959, 5.845, 7.536], [2.048, 3.235, 6.394], [0.062, 9.402, 11.933], [10.395, 0.1, 7.931], [6.857, 6.839, 9.465], [1.39, 3.783, 8.921], [3.802, 5.15, 5.762], [4.362, 9.766, 9.669], [6.627, 1.019, 15.163], [8.996, 0.065, 7.069], [3.925, 2.575, 10.494], [5.89, 6.131, 10.638], [0.916, 9.347, 7.67], [10.314, 5.666, 12.567], [6.212, 2.994, 9.89], [4.767, 5.164, 9.999], [6.688, 1.162, 6.182], [0.474, 4.689, 11.424], [2.917, 7.122, 7.278], [9.801, 6.999, 11.776], [9.832, 0.342, 16.162], [2.725, 2.309, 15.318], [6.63, 8.494, 19.937], [6.838, 0.315, 23.98], [0.395, 9.438, 17.427], [2.013, 5.123, 16.763], [8.768, 6.092, 22.34], [1.693, 10.482, 14.346], [0.495, 2.756, 16.929], [10.032, 4.051, 21.598], [9.428, 2.242, 19.254], [7.851, 3.466, 19.255], [0.849, 1.514, 15.312], [9.512, 5.52, 16.328], [3.266, 9.821, 18.54], [5.36, 6.694, 19.39], [0.384, 2.321, 20.569], [5.366, 5.892, 22.849], [9.164, 7.646, 20.126], [5.573, 2.276, 21.036], [0.78, 6.221, 18.918], [3.678, 9.483, 22.808], [8.109, 9.914, 15.394], [10.412, 5.958, 20.894], [7.704, 7.67, 21.634], [4.034, 2.656, 19.789], [6.463, 1.875, 19.167], [7.365, 10.236, 17.37], [6.75, 4.893, 23.823], [6.834, 6.618, 13.794], [0.47, 7.593, 22.104], [5.598, 9.934, 22.789], [2.445, 6.73, 18.0], [7.859, 3.008, 17.263], [7.512, 2.758, 21.89], [6.358, 6.153, 21.088], [6.337, 4.77, 18.857], [4.135, 10.372, 20.166], [2.09, 2.555, 21.724], [1.698, 0.865, 19.744], [2.842, 0.627, 21.552], [6.164, 7.962, 22.96], [1.646, 8.637, 18.853], [7.995, 8.551, 18.457], [3.912, 7.49, 20.674], [6.483, 0.347, 21.172], [4.724, 4.179, 21.826], [6.814, 7.088, 17.815], [3.612, 6.623, 23.352], [3.008, 4.178, 20.764], [1.955, 0.172, 17.04], [10.28, 7.014, 15.35], [8.647, 9.349, 22.251], [9.991, 0.883, 21.695], [4.084, 8.044, 18.004], [9.003, 2.479, 23.929], [9.162, 8.373, 16.627], [1.939, 5.718, 21.317], [4.558, 1.369, 22.376], [0.155, 4.568, 17.797], [3.68, 5.438, 19.008], [8.28, 1.008, 22.81], [8.571, 0.649, 13.572], [10.28, 9.369, 21.028], [8.404, 4.134, 23.025], [9.691, 9.79, 18.994], [9.178, 4.964, 19.161], [5.111, 3.238, 16.515], [2.562, 7.75, 22.107], [1.557, 9.682, 21.856], [6.214, 1.646, 17.154], [6.775, 2.05, 13.412], [8.567, 7.401, 10.301], [5.228, 7.357, 11.393], [2.922, 2.64, 17.757], [6.868, 10.023, 10.97], [3.613, 0.367, 11.972], [4.49, 8.195, 13.722], [1.416, 3.696, 19.34], [6.886, 5.111, 16.608], [6.478, 8.712, 15.212], [1.252, 7.801, 16.385], [3.577, 4.452, 14.692], [3.71, 0.099, 14.849], [9.407, 1.707, 17.515], [0.742, 6.07, 13.811], [5.964, 10.276, 19.618], [6.658, 4.041, 14.015]]}, "structure_after_r2SCAN": {"cell_angstrom": [10.5, 10.5, 29.0], "elements": "Si O O Si Si Si Si O O Si Si O Si O O O O O O Si O O Si O O O O Si O Si O Si O O O O O O Si O O O Si O Si O Si Si O Si O Si Si O O Si O O O O O O O Si O Si O O O O O O O O O O Hf O O O O O O Hf Hf O Hf Hf Hf Hf O Hf O O Hf Hf Hf O O O O O O Hf Hf O O O O O O O Hf O O Hf O O O O O Hf O Hf O O O O O O O Hf O Hf O Hf Hf O O O Hf O Hf Hf Li O La Li O O O La O O La La Li O Li O", "tags": "1110011111001010100011011001101010001010101110000111001010011011011101011112112112111111121112112111212211211121221112212111221212211211211122111111111111111111", "positions_angstrom": [[9.568, 2.049, 12.714], [6.928, 5.427, 11.519], [2.94, 8.516, 11.561], [3.596, 3.694, 6.411], [5.059, 10.08, 8.23], [7.399, 5.445, 13.086], [4.001, 7.559, 12.363], [4.662, 0.907, 17.288], [1.85, 10.545, 10.19], [3.189, 9.93, 10.831], [6.963, 6.134, 7.998], [6.933, 4.547, 8.288], [0.341, 0.182, 10.789], [4.485, 0.013, 5.02], [8.997, 5.331, 13.209], [4.47, 0.942, 7.534], [9.357, 8.609, 13.993], [0.477, 1.61, 7.678], [4.698, 9.013, 7.083], [1.615, 8.083, 6.869], [6.097, 1.184, 11.757], [10.35, 5.935, 9.105], [4.222, 6.594, 6.363], [10.551, 2.777, 13.743], [8.324, 2.95, 12.204], [10.227, 4.294, 7.02], [6.672, 10.283, 8.397], [5.833, 7.746, 14.548], [4.711, 2.648, 13.137], [5.058, 1.201, 6.017], [9.119, 3.854, 9.77], [3.952, 9.093, 5.619], [9.916, 10.445, 9.468], [4.401, 7.62, 5.083], [2.312, 8.982, 5.66], [0.42, 6.954, 6.797], [8.097, 8.956, 11.511], [8.428, 6.353, 7.295], [4.737, 3.682, 9.476], [5.656, 6.439, 7.106], [3.64, 6.1, 12.823], [4.059, 3.789, 7.958], [4.589, 1.825, 11.746], [5.171, 6.625, 15.499], [7.654, 3.417, 9.212], [4.502, 2.638, 5.566], [7.608, 0.792, 7.498], [0.862, 3.185, 7.495], [8.03, 2.126, 8.369], [9.398, 8.654, 12.358], [10.455, 1.613, 11.403], [0.139, 4.5, 9.866], [9.959, 5.845, 7.536], [2.048, 3.235, 6.394], [0.15, 9.595, 11.932], [10.395, 0.1, 7.931], [6.871, 6.909, 9.416], [1.39, 3.783, 8.921], [3.802, 5.15, 5.762], [4.353, 9.825, 9.657], [6.752, 1.316, 15.117], [8.996, 0.065, 7.069], [3.932, 2.678, 10.495], [5.887, 6.247, 10.602], [0.916, 9.347, 7.67], [10.372, 5.862, 12.524], [6.224, 3.044, 9.899], [4.794, 5.247, 9.949], [6.688, 1.162, 6.182], [0.497, 4.823, 11.402], [2.917, 7.122, 7.278], [9.861, 7.182, 11.701], [9.992, 0.677, 16.072], [2.873, 2.62, 15.25], [6.833, 8.862, 19.865], [7.045, 0.684, 23.91], [0.58, 9.788, 17.352], [2.227, 5.463, 16.694], [8.975, 6.461, 22.27], [1.825, 10.811, 14.284], [0.656, 3.107, 16.833], [10.239, 4.42, 21.529], [9.655, 2.606, 19.179], [8.065, 3.786, 19.227], [0.987, 1.863, 15.225], [9.696, 5.866, 16.268], [3.45, 10.169, 18.506], [5.567, 7.045, 19.326], [0.59, 2.701, 20.531], [5.573, 6.261, 22.78], [9.371, 8.005, 20.055], [5.769, 2.653, 20.982], [0.976, 6.568, 18.846], [3.886, 9.852, 22.738], [8.26, 10.216, 15.357], [10.62, 6.332, 20.838], [7.912, 8.039, 21.564], [4.219, 3.0, 19.75], [6.652, 2.223, 19.101], [7.542, 10.562, 17.294], [6.957, 5.262, 23.754], [6.94, 6.882, 13.675], [0.677, 7.962, 22.034], [5.805, 10.303, 22.72], [2.644, 7.082, 17.943], [8.043, 3.327, 17.21], [7.719, 3.127, 21.82], [6.555, 6.533, 21.012], [6.55, 5.098, 18.82], [4.34, 10.717, 20.109], [2.297, 2.924, 21.655], [1.913, 1.232, 19.658], [3.049, 0.996, 21.482], [6.371, 8.331, 22.89], [1.822, 8.989, 18.776], [8.192, 8.893, 18.413], [4.098, 7.87, 20.574], [6.691, 0.716, 21.103], [4.931, 4.548, 21.757], [7.019, 7.433, 17.749], [3.819, 6.992, 23.282], [3.22, 4.555, 20.696], [2.14, 0.518, 16.956], [10.474, 7.344, 15.3], [8.854, 9.718, 22.181], [10.198, 1.252, 21.625], [4.263, 8.413, 17.914], [9.21, 2.848, 23.859], [9.357, 8.706, 16.564], [2.146, 6.087, 21.247], [4.766, 1.738, 22.306], [0.348, 4.918, 17.733], [3.891, 5.8, 18.943], [8.487, 1.376, 22.74], [8.663, 0.89, 13.501], [10.491, 9.741, 20.962], [8.612, 4.503, 22.955], [9.882, 10.158, 18.914], [9.36, 5.304, 19.065], [5.288, 3.574, 16.474], [2.769, 8.119, 22.038], [1.764, 10.051, 21.786], [6.397, 1.992, 17.114], [6.84, 2.288, 13.365], [8.537, 7.569, 10.302], [5.237, 7.524, 11.271], [3.07, 2.94, 17.736], [6.864, 10.14, 11.055], [3.665, 0.498, 11.955], [4.625, 8.439, 13.617], [1.615, 4.061, 19.269], [7.102, 5.435, 16.589], [6.622, 9.019, 15.096], [1.456, 8.149, 16.299], [3.796, 4.725, 14.74], [3.828, 0.376, 14.903], [9.585, 2.065, 17.438], [0.816, 6.317, 13.73], [6.16, 10.639, 19.556], [6.705, 4.282, 13.967]]}, "run_times": ["melt and quench of 2 cells with the learned potential PET-MAD, 64 runs (160 atoms): 3,018 to 5,734 s each on 4 vCPUs (AMD EPYC, Intel Xeon).", "r²SCAN relaxation, 128 runs (160 atoms): 147 to 932 s each on 16 vCPUs (AMD EPYC, Intel Xeon).", "HSE06 single point, 4 runs (160 atoms): 391 to 880 s each on 16 vCPUs (AMD EPYC, Intel Xeon)."]}